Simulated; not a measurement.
{"formula": "KBiP2Se6", "space_group": "P2_1", "property": "phonon spectrum", "method": {"name": "harmonic phonons by finite displacements in r²SCAN+rVV10", "program": "The DFT code for the forces and phonopy 4.13 for the interpolation, with our own scripts for the force constants and sums", "known_error": "In our tests of r²SCAN on insulators without moments, the highest optical frequency at Γ, without any longitudinal shift, was typically 1.3% from the measured one (91 crystals) and the entropy at 298 K 1.2% (62), with nine in ten within about 6 and 4%, but one soft polar mode was 30% too low."}, "notes": ["The force constants are from frozen waves at 8 distinct wavevectors, on a superlattice that is at least 13 Å across.", "The LO–TO splitting is from Born charges and ε∞ found by perturbation theory with r²SCAN.", "The optical frequencies at Γ are without the shift of the longitudinal modes.", "The sums over the modes are given whether or not the crystal survives to each temperature, and leave out anharmonicity and thermal expansion.", "An instability between the calculated wavevectors could be missed, as could a weak one to a uniform strain.", "The Debye temperature is that of a Debye spectrum with the same mean frequency, and can lie far from the usual one, which rests on the sound waves.", "The dispersion's lines are in the reciprocal axes of the conventional cell, and run from Γ up to the wave that doubles the primitive cell. A point with * is interpolated, which is least sure for the lowest branches, and can make a real mode imaginary. At ζ = 0 the longitudinal modes have their shift for that direction.", "Wavevectors q are in the reciprocal axes of the conventional cell.", "The vibrations are calculated without spin–orbit coupling, which can shift them with such heavy atoms.", "The remaining notes are on the crystal's structure and ground state.", "Without spin–orbit coupling, the gap in r²SCAN+rVV10 of a compound of Pb, Bi or Po can be far wider than the real one, as it is in PbTe and Bi₂Te₃.", "With spin–orbit coupling a gap in r²SCAN+rVV10 is usually too narrow, so it needn't be nearer the real one than the gap without."], "values": {"has_imaginary_modes": false, "highest_frequency_cm-1": 524, "optical_frequencies_at_gamma_cm-1": [25, 38, 43, 48, 48, 59, 60, 60, 65, 66, 72, 74, 74, 81, 84, 87, 93, 96, 96, 102, 104, 104, 108, 110, 113, 116, 116, 117, 126, 131, 136, 141, 141, 143, 146, 146, 151, 152, 155, 169, 170, 178, 180, 218, 219, 293, 293, 412, 417, 428, 428, 442, 444, 467, 469, 511, 513], "highest_longitudinal_frequency_at_gamma_cm-1": 524, "frequencies_at_zone_boundary_cm-1": {"q = (0, 0, 1/2)": [19, 20, 30, 31, 38, 38, 43, 43, 56, 57, 59, 65, 66, 70, 75, 77, 82, 85, 86, 93, 95, 97, 102, 107, 110, 110, 111, 112, 112, 116, 123, 127, 130, 135, 139, 141, 144, 146, 148, 152, 152, 157, 171, 171, 179, 180, 218, 219, 292, 295, 412, 417, 428, 429, 442, 444, 466, 471, 513, 524], "q = (1/2, 0, 1/2)": [25, 29, 30, 40, 42, 46, 47, 51, 55, 58, 63, 67, 68, 69, 77, 80, 84, 84, 86, 88, 94, 100, 101, 104, 106, 111, 111, 111, 119, 123, 125, 126, 134, 135, 138, 139, 141, 145, 148, 152, 152, 154, 166, 170, 179, 181, 217, 218, 291, 296, 411, 418, 430, 430, 444, 449, 467, 471, 506, 515], "q = (1/2, 0, 0)": [25, 32, 35, 37, 44, 46, 49, 50, 56, 57, 62, 66, 68, 71, 75, 76, 81, 82, 87, 94, 96, 97, 100, 107, 108, 111, 113, 114, 119, 121, 124, 128, 132, 134, 138, 140, 144, 144, 149, 151, 153, 156, 168, 168, 179, 181, 217, 218, 293, 294, 412, 419, 429, 431, 447, 447, 466, 473, 503, 516], "q = (0, 1/2, 1/2)": [26, 26, 33, 33, 38, 38, 46, 46, 56, 56, 67, 67, 71, 71, 77, 77, 83, 83, 90, 90, 97, 97, 103, 103, 108, 108, 112, 112, 120, 120, 121, 121, 131, 131, 142, 142, 143, 143, 148, 148, 154, 154, 169, 169, 180, 180, 218, 218, 292, 292, 422, 422, 430, 430, 441, 441, 470, 470, 512, 512], "q = (1/2, 1/2, 0)": [28, 28, 35, 35, 43, 43, 52, 52, 57, 57, 63, 63, 69, 69, 75, 75, 82, 82, 89, 89, 95, 95, 104, 104, 108, 108, 117, 117, 122, 122, 127, 127, 132, 132, 137, 137, 145, 145, 148, 148, 155, 155, 168, 168, 179, 179, 217, 217, 293, 293, 422, 422, 430, 430, 446, 446, 470, 470, 509, 509], "q = (0, 1/2, 0)": [28, 28, 34, 34, 43, 43, 49, 49, 56, 56, 61, 61, 70, 70, 75, 75, 81, 81, 90, 90, 96, 96, 104, 104, 110, 110, 114, 114, 117, 117, 124, 124, 131, 131, 141, 141, 143, 143, 148, 148, 155, 155, 170, 170, 180, 180, 218, 218, 293, 293, 423, 423, 429, 429, 441, 441, 470, 470, 512, 512], "q = (1/2, 1/2, 1/2)": [30, 30, 35, 35, 41, 41, 52, 52, 55, 55, 64, 64, 68, 68, 75, 75, 81, 81, 91, 91, 95, 95, 104, 104, 111, 111, 116, 116, 120, 120, 125, 125, 134, 134, 138, 138, 144, 144, 147, 147, 154, 154, 167, 167, 180, 180, 217, 217, 293, 293, 421, 421, 431, 431, 446, 446, 470, 470, 510, 510]}, "dispersion_cm-1": {"(ζ, 0, 0)": {"ζ = 0": [0, 0, 0, 25, 43, 43, 48, 48, 59, 60, 60, 65, 68, 72, 74, 81, 82, 85, 93, 93, 95, 96, 102, 104, 106, 108, 110, 113, 116, 117, 118, 126, 131, 138, 141, 143, 145, 146, 148, 151, 152, 156, 169, 171, 179, 180, 218, 219, 293, 293, 412, 419, 428, 430, 444, 444, 467, 473, 511, 513], "ζ = 1/4*": [17, 21, 28, 30, 42, 44, 47, 54, 56, 58, 64, 65, 69, 71, 72, 79, 80, 84, 89, 93, 94, 98, 102, 105, 107, 109, 112, 114, 115, 121, 122, 126, 132, 136, 139, 142, 143, 145, 149, 151, 152, 156, 169, 169, 179, 180, 217, 219, 293, 293, 412, 419, 429, 431, 445, 446, 466, 473, 506, 515], "ζ = 1/2": [25, 32, 35, 37, 44, 46, 49, 50, 56, 57, 62, 66, 68, 71, 75, 76, 81, 82, 87, 94, 96, 97, 100, 107, 108, 111, 113, 114, 119, 121, 124, 128, 132, 134, 138, 140, 144, 144, 149, 151, 153, 156, 168, 168, 179, 181, 217, 218, 293, 294, 412, 419, 429, 431, 447, 447, 466, 473, 503, 516]}, "(0, ζ, 0)": {"ζ = 0": [0, 0, 0, 30, 38, 43, 48, 52, 60, 60, 63, 65, 69, 72, 74, 80, 81, 84, 87, 93, 95, 96, 103, 104, 106, 108, 113, 114, 116, 117, 118, 126, 132, 136, 141, 141, 145, 146, 146, 151, 152, 155, 169, 170, 178, 185, 218, 219, 293, 296, 417, 420, 428, 429, 442, 444, 467, 469, 511, 514], "ζ = 1/4*": [14, 21, 27, 34, 39, 40, 49, 51, 57, 58, 64, 64, 69, 70, 76, 76, 81, 83, 90, 92, 94, 96, 102, 105, 108, 111, 112, 113, 116, 117, 121, 126, 132, 134, 141, 141, 144, 144, 145, 151, 154, 154, 170, 170, 178, 183, 218, 219, 293, 295, 420, 421, 428, 429, 441, 443, 468, 470, 511, 513], "ζ = 1/2": [28, 28, 34, 34, 43, 43, 49, 49, 56, 56, 61, 61, 70, 70, 75, 75, 81, 81, 90, 90, 96, 96, 104, 104, 110, 110, 114, 114, 117, 117, 124, 124, 131, 131, 141, 141, 143, 143, 148, 148, 155, 155, 170, 170, 180, 180, 218, 218, 293, 293, 423, 423, 429, 429, 441, 441, 470, 470, 512, 512]}, "(0, 0, ζ)": {"ζ = 0": [0, 0, 0, 25, 38, 43, 48, 48, 59, 60, 62, 65, 65, 72, 74, 75, 81, 84, 88, 93, 96, 101, 102, 104, 107, 110, 111, 113, 116, 117, 117, 128, 131, 136, 141, 141, 143, 146, 147, 151, 152, 157, 169, 174, 178, 180, 218, 219, 293, 294, 412, 417, 428, 429, 442, 444, 467, 469, 513, 524], "ζ = 1/4*": [13, 14, 20, 27, 38, 42, 45, 47, 57, 59, 60, 65, 67, 71, 74, 76, 81, 85, 86, 94, 95, 98, 102, 107, 109, 110, 111, 113, 114, 116, 121, 128, 131, 136, 139, 141, 144, 146, 148, 151, 152, 157, 169, 173, 178, 180, 218, 219, 292, 295, 412, 417, 428, 429, 442, 444, 466, 470, 513, 524], "ζ = 1/2": [19, 20, 30, 31, 38, 38, 43, 43, 56, 57, 59, 65, 66, 70, 75, 77, 82, 85, 86, 93, 95, 97, 102, 107, 110, 110, 111, 112, 112, 116, 123, 127, 130, 135, 139, 141, 144, 146, 148, 152, 152, 157, 171, 171, 179, 180, 218, 219, 292, 295, 412, 417, 428, 429, 442, 444, 466, 471, 513, 524]}}, "density_of_states": {"bin_width_cm-1": 40, "percent_of_modes": [7, 19, 22, 21, 7, 3, 0, 3, 0, 0, 7, 7, 3, 0]}, "mean_frequency_cm-1": 170, "mean_frequency_by_element_cm-1": {"K": 105, "Bi": 62, "P": 375, "Se": 131}, "debye_temperature_of_the_mean_frequency_K": 326, "widest_gap_cm-1": 115, "branch_groups": [{"branches": 42, "range_cm-1": [0, 157], "kinetic_energy_percent": {"Se": 68, "Bi": 14, "K": 14}}, {"branches": 4, "range_cm-1": [166, 185], "kinetic_energy_percent": {"Se": 84, "P": 13}}, {"branches": 2, "range_cm-1": [217, 219], "kinetic_energy_percent": {"Se": 95}}, {"branches": 2, "range_cm-1": [291, 296], "kinetic_energy_percent": {"P": 58, "Se": 41}}, {"branches": 4, "range_cm-1": [411, 431], "kinetic_energy_percent": {"P": 83, "Se": 17}}, {"branches": 2, "range_cm-1": [441, 449], "kinetic_energy_percent": {"P": 89, "Se": 11}}, {"branches": 2, "range_cm-1": [466, 473], "kinetic_energy_percent": {"P": 88, "Se": 12}}, {"branches": 2, "range_cm-1": [503, 524], "kinetic_energy_percent": {"P": 84, "Se": 16}}], "zero_point_energy_meV_per_atom": 31.6, "vibrational_free_energy_meV_per_atom": {"50 K": 30, "100 K": 24, "200 K": 0, "298 K": -35, "600 K": -185, "1000 K": -442}, "vibrational_entropy_J_per_K_mol_atoms": {"50 K": 7.0, "100 K": 16.4, "200 K": 29.7, "298 K": 38.5, "600 K": 55.2, "1000 K": 67.8}, "isochoric_heat_capacity_J_per_K_mol_atoms": {"50 K": 10.3, "100 K": 16.7, "200 K": 21.3, "298 K": 23.0, "600 K": 24.4, "1000 K": 24.7}, "isochoric_specific_heat_at_298_K_J_per_g_K": 0.293, "mean_on_site_force_constant_N_per_m": {"K": 28, "Bi": 67, "P": 291, "Se": 114}, "rms_displacement_along_one_axis_at_298_K_Å": {"K": 0.173, "Bi": 0.155, "P": 0.118, "Se": 0.137}, "rms_displacement_along_one_axis_at_0_K_Å": {"K": 0.069, "Bi": 0.043, "P": 0.048, "Se": 0.049}, "rms_displacement_by_axis_at_298_K_Å": {"K": {"a": 0.18, "b": 0.169, "c": 0.171}, "Bi": {"a": 0.15, "b": 0.144, "c": 0.168}, "P": {"a": 0.116, "b": 0.115, "c": 0.121}, "Se": {"a": 0.135, "b": 0.14, "c": 0.137}}}, "structure": {"cell": {"a": 6.931, "b": 7.632, "c": 10.211, "beta": 91.35}, "sites": [["K", "2a", 0.1958, 0, 0.4968], ["Bi", "2a", 0.2898, 0.763, 0.9788], ["P", "2a", 0.1898, 0.2887, 0.8215], ["P", "2a", 0.3017, 0.5095, 0.6975], ["Se", "2a", 0.0777, 0.6939, 0.2652], ["Se", "2a", 0.0853, 0.7149, 0.7261], ["Se", "2a", 0.1463, 0.41, 0.0177], ["Se", "2a", 0.3353, 0.4206, 0.5021], ["Se", "2a", 0.4268, 0.0945, 0.8228], ["Se", "2a", 0.4373, 0.1003, 0.1904]], "relaxed_in": "r²SCAN+rVV10", "starting_structure": "a measured one from the Crystallography Open Database"}, "ground_state": {"method": "r²SCAN+rVV10", "program": "dft", "energy_above_hull_meV_per_atom": 0, "magnetic_order": "none"}, "notes_on_the_results": {"notes": ["The zone's boundary is listed only where a wave doubles the cell. The softest mode there has 49% of its kinetic energy on Se and 43% on Bi, and moves the atoms mostly along a. Bi moves furthest."]}, "run_times": {"this_property": ["r²SCAN+rVV10 single point, 271 runs: from 16 s (20 atoms, 64 k-points) to 2.9 min (40 atoms, 32 k-points) on 16 vCPUs, summing to 5.9 h.", "r²SCAN DFPT permittivity and Born charges with their ground state (20 atoms, 36 k-points, further k-points of its own for the field's response): 69 s on 16 vCPUs (Intel Xeon).", "phonopy, phonon spectrum and thermal properties from given force constants (20 atoms): 8 s on 4 vCPUs (Intel Xeon).", "phonopy, phonon density of states from given force constants (20 atoms): 2 s on 4 vCPUs (Intel Xeon).", "phonopy, phonon dispersion from given force constants (20 atoms): 2 s on 4 vCPUs (Intel Xeon).", "Together these used 94 vCPU-hours."]}}